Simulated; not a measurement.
{"formula": "Pd3Bi2Sb2", "space_group": "C2/m", "property": "optical response and colour of a metal", "method": {"name": "r²SCAN", "program": "dft", "known_error": "In our tests on 21 metals, its reflectance near 633 nm missed the measured one by 4 percentage points in the median, but by 19 to 28 in copper, TiN and AuAl₂, and in an earlier test by 38 in VN."}, "notes": ["The spectrum is that of independent particles, without local fields or spin–orbit coupling. The free electrons' damping isn't calculated, but taken as 0.1 eV. The transitions between bands are smeared by 0.1 eV, and their lifetimes, which would smooth peaks and dips, are left out.", "A reflectance is a flat surface's at normal incidence, and the colour is that of its mirror reflection in daylight. They and ε are means over polarisations. The film is free-standing and has that mean ε, and the sunlight is AM1.5G. The sphere is far smaller than the wavelength, and a value for a range is a mean over photon energy.", "The lowest plasmon is taken as the first energy at which ε₁ rises through zero with an ε₂ under 2, or under 5 if that zero is sharp. The strongest peak of energy loss can lie far higher. Over 8 eV ε₁ often grazes zero, so the plasmon can be many eV wide, and another zero could have counted. Its energy hasn't been tested against measurement."], "structure": {"cell": {"a": 13.686, "b": 4.265, "c": 5.575, "beta": 98.51}, "sites": [["Pd", "2a", 0, 0, 0], ["Pd", "4i", 0.2114, 0, 0.8101], ["Bi", "4i", 0.4325, 0, 0.251], ["Sb", "4i", 0.1764, 0, 0.2963]], "relaxed_in": "r²SCAN", "starting_structure": "a calculated one from the Alexandria database"}, "values": {"unscreened_plasma_energy_of_free_electrons_eV": 5.01, "least_unscreened_plasma_energy_over_polarisations_eV": 4.63, "polarisation_of_plasmon_and_onset": "in the direction in which the crystal conducts best", "lowest_plasmon_eV": 11.1, "interband_onset_eV": null, "reflectance_percent": {"450 nm": 59, "550 nm": 65, "633 nm": 68, "650 nm": 68}, "permittivity_at_633_nm": {"ε1": -12, "ε2": 20}, "interband_ε2": {"0.5 eV": 99, "0.75 eV": 70, "1 eV": 53, "1.25 eV": 36, "1.5 eV": 27, "2 eV": 19, "3 eV": 11, "5 eV": 6.4}, "plasmonic_quality_−ε1/ε2_at_633_nm": 0.6, "colour_CIELAB": {"L*": 85, "a*": -1, "b*": 6, "C*": 6}, "sunlight_absorbed_by_an_opaque_piece_percent": 31, "daylight_through_a_10_nm_film_percent": 24, "width_of_hyperbolic_range_eV": 0.0, "absorption_of_a_small_sphere_in_water_um2_per_um3": {"400 to 700 nm": 17, "700 to 1350 nm": 3.7}, "mean_interband_ε2_from_800_to_2500_nm": 54}, "ground_state": {"method": "r²SCAN", "program": "dft", "energy_above_hull_meV_per_atom": 70, "magnetic_order": "none"}, "notes_on_the_results": {"notes": ["The free electrons' plasma energy is 5.01 eV (5.3 at 42° from c, 5.1 along b and 4.6 at 34° from a). The plasmon is given for light polarised in the direction in which the crystal conducts best. With the transitions between bands, the lowest plasmon lies at 11.10 eV, where that polarisation's ε₁ rises through zero and ε₂, with the free electrons' part, is 1.7.", "For light polarised in the direction in which the crystal conducts best, the ε₂ of the transitions between bands is already over 1 at 0.3 eV, the lowest energy that is looked at, so no onset is given. A clear window, in which it stays under 1 just above the plasmon, is looked for only where the plasmon lies under 5 eV.", "At 633 nm, by axis, ε is −20 + 18i at 39° from c, −10 + 19i along b and −6.4 + 23i at 31° from a. Depending on the polarisation, the reflectance runs from 62 to 76%, a contrast of 14 points.", "The absorption of a small sphere of it in water has no strong, clear peak between 0.5 and 5 eV, but rises to 83 μm² per μm³ by 5 eV. The sphere's plasmon needs ε₁ near −3.5 and a small ε₂."]}, "run_times": {"this_property": ["r²SCAN single point with independent-particle optics (7 atoms, 392 k-points, 196-point k-mesh for the optics, 119 bands, k·p interpolation between the k-points): 2.0 min on 4 vCPUs (AMD EPYC)."]}}